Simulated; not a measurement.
{"formula": "Y6PtTe3S2", "space_group": "C2/m", "property": "orbital make-up of the electronic states", "method": {"name": "r²SCAN+rVV10, with Löwdin's projections of the states", "program": "our DFT code", "known_error": "In our tests on 61 crystals, our DFT code and VASP agreed within 0.05 eV on a centre and 1 point on a share nine times in ten, but another choice of orbitals often changes a share by 10 to 60% of itself, and typically moves a centre by 0.1 eV, or by 0.3 for an early metal's d and 0.7 for a metal's p."}, "notes": ["Our DFT code projects the states on free atoms' orbitals, made orthogonal by Löwdin's method, and our own script averages over energy, so counts and shares are approximate.", "A shell's centre is the mean energy of the middle 80% of its filled states, over all its element's atoms, and its marks are the means around their 10% and 90% points. Its count includes its share of the bonds, so a formally empty shell has one too.", "Energies are from the Fermi level, and states are counted down to −12 eV, or −17 for Y 4d, Te 5s, Te 5p and S 3p. A shell may have gaps between its marks, so its centre is a mean and needn't be a level. Weight in a distant band can pull a mark far out, and the centre too.", "Densities of states are of both spins, and are converged to about 5%, except beside narrow peaks and in dips. Those at the Fermi level are averaged over about 0.1 eV, so beside a steep edge they take in its tail.", "The rest of the states lies in shells that aren't named, such as most elements' outer s, or in no orbital, as between the atoms. Most metals' empty p shells aren't projected on, so their neighbours' counts and shares take in part of that weight.", "The d shell of Y is wide enough to take in part of the neighbours' states, so its weight in the filled states and at the Fermi level can be too high.", "These states are calculated without spin–orbit coupling, which would split Pt 5d and Te 5p."], "structure": {"cell": {"a": 7.173, "b": 12.417, "c": 7.359, "beta": 109.03}, "sites": [["Y", "4i", 0.2537, 0, 0.7831], ["Y", "8j", 0.2332, 0.1625, 0.214], ["Pt", "2a", 0, 0, 0], ["Te", "2d", 0, 0.5, 0.5], ["Te", "4h", 0, 0.1714, 0.5], ["S", "4g", 0, 0.3339, 0]], "relaxed_in": "r²SCAN+rVV10", "starting_structure": "a calculated one from the Alexandria database"}, "values": {"filled_shells": {"Y 4d": {"electrons_per_atom": 2.1, "centre_eV": -3.15, "lower_mark_eV": null, "upper_mark_eV": -0.3}, "Pt 5d": {"electrons_per_atom": 8.8, "centre_eV": -3.84, "lower_mark_eV": -4.4, "upper_mark_eV": -3.3}, "Te 5s": {"electrons_per_atom": 1.6, "centre_eV": -12.48, "lower_mark_eV": -12.8, "upper_mark_eV": -11.9}, "Te 5p": {"electrons_per_atom": 4.6, "centre_eV": -4.07, "lower_mark_eV": -5.5, "upper_mark_eV": -2.9}, "S 3p": {"electrons_per_atom": 4.7, "centre_eV": -5.18, "lower_mark_eV": -6.0, "upper_mark_eV": -4.0}}, "states_at_the_fermi_level_per_eV_per_atom": 0.33, "mean_states_per_eV_per_atom_in_ranges_from_the_fermi_level": {"−1.5 to 0 eV": 0.33, "−0.3 to 0 eV": 0.37, "0 to 0.3 eV": 0.37, "0 to 1.5 eV": 0.46}, "shares_at_the_fermi_level_percent": {"Y 4d": 75, "Te 5p": 6, "Pt 5d": 3, "S 3p": 2, "the rest": 14}, "states_at_the_fermi_level_per_eV_per_atom_of_its_element": {"Y 4d": 0.49, "Pt 5d": 0.1, "Te 5s": 0.005, "Te 5p": 0.073, "S 3p": 0.04}}, "ground_state": {"method": "r²SCAN+rVV10", "program": "our DFT code", "energy_above_hull_meV_per_atom": 22, "magnetic_order": "none"}, "notes_on_the_results": {"notes": ["Part of Y 4d lies far down, among the s bands, which pull its lower mark down to −8.5 eV, so that isn't given as a value.", "Within 1.5 eV of the Fermi level the density of states, per eV and atom and averaged over about 0.1 eV, is highest (0.97) at the upper end of that range. Unaveraged, it is under 0.002, as in a gap or a very light band, from about −2.43 to −1.03 eV."]}, "run_times": {"this_property": ["Our DFT code, r²SCAN+rVV10 single point with density of states (12 atoms, 180 k-points, 1,210-point k-mesh for the density of states): 66 s on 16 vCPUs (AMD EPYC)."]}}